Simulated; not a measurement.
{"formula": "Sr2In2O5", "space_group": "Ima2", "property": "elastic stiffness", "method": {"name": "r²SCAN, from the stresses under strains of about 1% with the atoms relaxed, at 0 K", "program": "dft", "known_error": "In our tests of r²SCAN on semiconductors and insulators without moments, the bulk modulus was typically 6% from the measured one (167 crystals), and the shear modulus 4%, mostly too high (57)."}, "notes": ["The constants are the independent ones, in Voigt's notation, with x along a and y in the plane of a and b.", "The first three moduli are a polycrystal's, as Hill's means of Reuss's and Voigt's bounds, and they give the sound speeds and the Debye temperature. The hydrostatic bulk modulus is a single crystal's, in the limit of zero pressure. The minimum conductivity is Cahill's estimate of what vibrations alone would carry in the same solid fully disordered, at high temperature, and isn't the crystal's.", "An elastically stable crystal can still have unstable vibrations.", "The remaining notes are on the crystal's structure and ground state.", "The gap of an oxide of Zn, Cd, In or tetravalent Sn in r²SCAN is often half the real one."], "values": {"bulk_modulus_GPa": 111, "shear_modulus_GPa": 46.0, "young_modulus_GPa": 121, "poisson_ratio": 0.32, "elastically_stable": true, "elastic_constants_GPa": {"C11": 161, "C12": 91.2, "C13": 75.9, "C22": 185, "C23": 71.7, "C33": 174, "C44": 44.3, "C55": 44.7, "C66": 49.0}, "density_g_per_cm3": 5.74, "hydrostatic_bulk_modulus_GPa": 110, "bulk_modulus_bounds_GPa": [110, 111], "shear_modulus_bounds_GPa": [45.7, 46.3], "universal_anisotropy_index": 0.07, "bulk_over_shear_modulus": 2.4, "young_moduli_along_x_y_z_GPa": [105, 127, 132], "linear_compressibilities_along_x_y_z_per_TPa": [3.22, 2.54, 3.31], "longitudinal_sound_speed_km_per_s": 5.48, "transverse_sound_speed_km_per_s": 2.83, "mean_sound_speed_km_per_s": 3.17, "debye_temperature_K": 378, "minimum_lattice_thermal_conductivity_W_per_m_K": 0.99}, "structure": {"cell": {"a": 15.86, "b": 6.066, "c": 5.836}, "sites": [["Sr", "8c", 0.107, 0.0251, 0], ["In", "4a", 0, 0, 0.4864], ["In", "4b", 0.25, 0.5634, 0.028], ["O", "4b", 0.25, 0.6177, 0.3858], ["O", "8c", 0.0162, 0.7441, 0.2403], ["O", "8c", 0.1385, 0.0781, 0.4435]], "relaxed_in": "r²SCAN", "starting_structure": "a measured one from the Crystallography Open Database"}, "ground_state": {"method": "r²SCAN", "program": "dft", "energy_above_hull_meV_per_atom": 47, "magnetic_order": "none"}, "run_times": {"this_property": ["r²SCAN relaxation in a fixed cell for the elastic constants, 7 runs (18 atoms, 64 k-points): from 29 s to 2.1 min (both of those: 6 steps) on 16 vCPUs, summing to 6.9 min."]}}